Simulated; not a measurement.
{"formula": "Ag2In2Te3Se", "space_group": "C2", "property": "lattice thermal conductivity", "of": {"temperature_K": 600}, "method": {"name": "the phonons' Boltzmann equation with three-phonon, four-phonon and isotope scattering, and wave-like tunnelling between branches, on forces from r²SCAN+rVV10", "program": "The DFT code, phono3py 4.13 and FourPhonon 1.3, with our own scripts for the force constants", "known_error": "In our tests near 300 K, some in PBEsol, crystals that were too anharmonic for this method or had imaginary modes came out at 0.3 to 4 times the measured value."}, "notes": ["Te and Se are ordered here on sites with like surroundings, over which a real sample may mix them at random. The conductivity is the ordered model's. Scattering by disorder is left out, so the disordered alloy's may be several times lower, above all where it mixes unlike masses.", "An element's sites are numbered in the order in which the structure lists them.", "Wavevectors q are in the reciprocal axes of the conventional cell.", "The values leave out spin–orbit coupling.", "The remaining notes are on the crystal's structure and ground state.", "r²SCAN+rVV10 puts Cu's and Ag's filled d levels too high, so such a compound's gap is typically 0.6 to 1.1 eV too narrow, and can close.", "With spin–orbit coupling a gap in r²SCAN+rVV10 is usually too narrow, so it needn't be nearer the real one than the gap without."], "caution": "Some of these results are doubtful; see the notes after them.", "values": {"conductivity_W_per_m_K": null}, "structure": {"cell": {"a": 13.973, "b": 6.412, "c": 6.362, "beta": 116.46}, "sites": [["Ag", "4c", 0.1181, 0, 0.8545], ["In", "4c", 0.1224, 0.4795, 0.381], ["Te", "2a", 0, 0.7389, 0], ["Te", "4c", 0.2502, 0.7359, 0.7578], ["Se", "2b", 0, 0.2462, 0.5]], "relaxed_in": "r²SCAN+rVV10", "starting_structure": "a calculated one from the Open Quantum Materials Database"}, "ground_state": {"method": "r²SCAN+rVV10", "program": "dft", "energy_above_hull_meV_per_atom": 6, "magnetic_order": "none"}, "notes_on_the_results": {"notes": ["The conductivity isn't settled, since in displacements as large as thermal motion's at 600 K the cubic forces are 33.5% of the harmonic ones, and we trust force constants of the lattice at rest only up to 30%. The fitted force constants give no imaginary phonon.", "Its phonons' widths are on average 15.1% of their frequencies, counting none as over 100%, where we trust this perturbation theory only up to 8%. Without four-phonon scattering, whose calculated rates are unsure once they are so high, the mean width would be 9.6%. The solution itself came to 0.54 W/(m K), as a mean over directions. That and the figures below may be far off, and count as no values. In our tests, crystals that were too anharmonic mostly came out at 0.4 to 0.9 times their measured conductivities, but CuI at 4 times. The force constants were fitted to the forces in 178 randomly displaced supercells, with Born charges found by perturbation theory with r²SCAN.", "By direction, the solution came to 0.55 W/(m K) along a, 0.52 along b and 0.54 along c, and its principal values are 0.52, 0.53 and 0.56. The lowest lies along b.", "The heat capacity is 1.29 MJ/(m³ K). In displacements as large as classical thermal motion's, the cubic forces are 34% of the harmonic ones. The strongest bonds set that figure, which says little of a loosely held atom. Over all the modes, most of which carry little heat, the phonons' widths are on average 15.1% of their frequencies, and would be 9.6% without four-phonon scattering. Four-phonon collisions make 43% of the scattering of those that carry the heat.", "Half of the heat is carried by phonons below 18 cm⁻¹, and nine tenths below 72, in a spectrum that reaches 208. Half is carried by free paths of over 18 nm, in modes that hold 0.47% of the heat capacity. Half is carried by phonons that are faster than 1.5 km/s, and half by those that live longer than 13 ps. These medians follow whichever modes still carry the heat, so more scattering can raise them.", "By frequency, in steps of 10 cm⁻¹ from zero, the shares of the heat are 19, 38, 9, 8, 7, 2, 5, 4 and 3%, with 3% above 90. By branch, counted from the lowest at each wavevector, the first 6 carry 31, 26, 9, 2, 5 and 5%, and the other 18 together 21%.", "These are the 8 modes with the largest shares of the heat on this mesh of 1,210 wavevectors, each with its number of equivalent wavevectors, its frequency, speed and lifetime, and their joint share: branch 1 at q = (1/5, 0, −1/11), ×2, 7 cm⁻¹, 1.7 km/s, 90 ps, 3.2%; branch 2 at q = (0, 1/11, 1/11), ×4, 11 cm⁻¹, 2.0 km/s, 34 ps, 2.8%; branch 2 at q = (1/5, 1/11, −1/11), ×4, 11 cm⁻¹, 1.9 km/s, 36 ps, 2.7%; branch 3 at q = (1/5, 0, 0), ×2, 16 cm⁻¹, 3.0 km/s, 23 ps, 2.6%; branch 1 at q = (0, 0, 1/11), ×2, 7 cm⁻¹, 1.6 km/s, 76 ps, 2.5%; branch 2 at q = (0, 1/11, 0), ×2, 8 cm⁻¹, 1.7 km/s, 66 ps, 2.2%; branch 3 at q = (1/5, 0, −1/11), ×2, 18 cm⁻¹, 3.1 km/s, 15 ps, 1.9%; branch 2 at q = (1/5, 0, 0), ×2, 9 cm⁻¹, 1.6 km/s, 54 ps, 1.8%. The modes nearest Γ also stand for the longer waves that the mesh misses, so their shares, and those of the lowest frequencies, depend on the mesh. The four-phonon rates are sampled at random, so the lifetime and share of a mode that is scattered mostly that way can be far off.", "It would be 73% higher without four-phonon scattering, the same with one isotope of each element, and 1% lower by relaxation times, which treat every collision as resisting the flow. Tunnelling between modes gives 26% of it, or 0.14 W/(m K), which is left out of the shares of the heat above. Our own correction for the longest sound waves, which phono3py's mesh samples poorly, gives 11% of the conductivity. In grains of 100 nm, whose walls scatter every phonon, it is 0.44 W/(m K), or 81% as much. Of the heat in those grains, tunnelling aside, half is carried below 23 cm⁻¹ and nine tenths below 76, and the lowest three branches carry 57%. With the bulk crystal's tunnelling, the conductivity within such a grain is 0.46 W/(m K) along a, 0.44 along b and 0.44 along c. Tunnelling isn't calculated again for the mean values without four-phonon scattering, with one isotope of each element and in grains, but is held at 0.14 W/(m K).", "By the fitted force constants, the lowest optical mode at Γ is 24 cm⁻¹, with 55% of its kinetic energy on Ag and 31% on Te (23% on Te2); and the lowest mode of the waves that double the cell, at the zone-boundary point q = (1, 0, 0), is 22 cm⁻¹, with 62% of its kinetic energy on Ag and 29% on Te (17% on Te1 and 13% on Te2). Under 40 cm⁻¹ the fit can be off by tens of cm⁻¹, and can hide a weak instability.", "At 600 K its phonons are strongly damped. Heat then also shifts their frequencies, which is left out, and can change the value by a third or more.", "A separate calculation of its harmonic spectrum, by frozen waves, found no imaginary mode at its own wavevectors."]}, "run_times": {"this_property": ["Drawing of randomly displaced supercells: 1 s on 4 vCPUs (AMD EPYC).", "r²SCAN+rVV10 single point, 182 runs: from 15 s (24 atoms, 16 k-points) to 94 s (40 atoms, 16 k-points) on 16 vCPUs, summing to 99 min.", "r²SCAN DFPT permittivity and Born charges with their ground state (8 atoms, 147 k-points, further k-points of its own for the field's response): 3.6 min on 16 vCPUs (AMD EPYC).", "phono3py and FourPhonon, phonon Boltzmann transport with three-phonon scattering and randomly sampled four-phonon processes, after a fit of force constants to given forces (8 atoms, 1,210 three-phonon q-points): 6.8 min on 16 vCPUs (Intel Xeon).", "Together these used 29 vCPU-hours."]}}